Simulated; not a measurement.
{"formula": "Rh2Pt9Au", "space_group": "P4/mmm", "property": "electric field gradients and quadrupole couplings", "method": {"name": "r²SCAN", "program": "dft", "known_error": "These runs use the DFT code's usual PAW data, as the ground state did."}, "notes": ["The gradients are for atoms at rest. Vzz is the tensor's principal value of largest size. A coupling is the size of eQVzz/h, for the isotope's tabulated quadrupole moment Q (Stone, IAEA, INDC(NDS)-0833, 2021). A site's number counts its element's sites in the structure's order.", "Spin–orbit coupling is left out, which can move the gradients at and beside Pt and Au. In our tests it moved some heavy elements' by next to nothing, and Bi's in Bi₂Se₃ by over half.", "The gradients are those of the magnetic state, whose order, uneven filling of the orbitals or slight distortion can give a site a gradient or an asymmetry that the structure's symmetry forbids. Where it makes a site's atoms differ, the largest is given. An NQR line leaves out the hyperfine field of that order, which would split it.", "The remaining notes are on the crystal's structure and ground state.", "The magnetic orders were compared without spin–orbit coupling, which is strong on Rh, and can change which is lowest.", "r²SCAN can give a metal moments that are too large, or that the real one lacks, and can choose the wrong order."], "caution": "Some of these results are doubtful; see the notes after them.", "values": {"sites": {"Rh": {"Vzz_1e21_V_per_m2": -0.43, "asymmetry": 0.0}, "Pt1": {"Vzz_1e21_V_per_m2": 4.26, "asymmetry": 0.0}, "Pt2": {"Vzz_1e21_V_per_m2": 2.08, "asymmetry": 0.09}, "Pt3": {"Vzz_1e21_V_per_m2": null}, "Pt4": {"Vzz_1e21_V_per_m2": null}, "Au": {"Vzz_1e21_V_per_m2": 3.01, "asymmetry": 0.0, "Vzz_axis": "along c", "isotope": "197Au", "quadrupole_coupling_size_MHz": 39.8, "highest_NQR_line_MHz": 19.9}}}, "structure": {"cell": {"a": 3.934, "c": 11.857}, "sites": [["Rh", "2g", 0, 0, 0.3341], ["Pt", "1c", 0.5, 0.5, 0], ["Pt", "2e", 0, 0.5, 0.5], ["Pt", "2h", 0.5, 0.5, 0.3364], ["Pt", "4i", 0, 0.5, 0.1725], ["Au", "1a", 0, 0, 0]], "relaxed_in": "r²SCAN", "starting_structure": "a calculated one from the Alexandria database"}, "ground_state": {"method": "r²SCAN", "program": "dft", "energy_above_hull_meV_per_atom": 28, "magnetic_order": "ferromagnetic"}, "notes_on_the_results": {"notes": ["In 10²¹ V/m², Vzz comes out as +0.12 (asymmetry 0.00) at Pt3 and +0.43 (asymmetry 0.29) at Pt4. That isn't given as a value, since it changes much with the k-points.", "At Au, a coarser mesh of k-points changes the gradient by 16%.", "By Löwdin's projections in the DFT code, Au's d orbitals hold 9.65 electrons, and dxy + dx²−y² − (dxz + dyz)/2 − dz² is 0.00, with z along the axis of Vzz. These counts move charge from anions to cations, so they compare only between sites with like neighbours, and to about 0.03 electron. A positive imbalance makes Vzz more positive, but uneven p orbitals, which aren't counted, often outweigh it.", "The gradient at Pt1 and Pt2 is what is left of large parts that cancel.", "The gradient at Au is less sure than the known error says. Those of linear gold(I) were 11 to 38% too small, and those of square-planar gold(III) up to 1.9 mm/s off, most of all where the measured one is near zero.", "At Rh, Pt1 and Pt2, a coarser mesh of k-points may change the gradient by up to a quarter, or by 0.04 × 10²¹ V/m² where it is small.", "We haven't compared a gradient at Pt1 and Pt2 with measurement, so the known error doesn't cover it.", "The remaining notes are on the crystal's structure and ground state.", "Spin–orbit coupling takes the ground state's largest spin moment from 1.17 to 0.77 μB."]}, "run_times": {"this_property": ["r²SCAN single point with electric field gradients (12 atoms, 1,014 k-points, spin-polarised): 54 s on 16 vCPUs (Intel Xeon).", "r²SCAN single point with electric field gradients on a coarser k-mesh as a check (12 atoms, 486 k-points, spin-polarised): 65 s on 4 vCPUs (Intel Xeon).", "r²SCAN single point (12 atoms, 486 k-points, spin-polarised): 27 s on 16 vCPUs (AMD EPYC).", "Together these used 26 vCPU-minutes."]}}